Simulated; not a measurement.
{"material": "amorphous Ta₀.₇P₀.₃O₂.₅ on InGaSb₂", "family": "amorphous insulators on silicon, germanium and other cubic channels", "design": {"channel": "InGaSb2", "host": "Ta", "guest": "P", "share": 0.3, "nitrogen": 0}, "what": "one cell of amorphous Ta₀.₇P₀.₃O₂.₅", "formula": "Ta21O75P9", "method": "Quenched from the melt with the learned potential PET-MAD, which also gave the vibrations, and relaxed with its cell in r²SCAN (our DFT code). The gap with vibrations is from one snapshot, so its difference from the gap at rest is noisy. A gap is at Γ. It passes over one filled level for every 20 anions, and up to as many empty ones that are spread over fewer than ten atoms. The optical permittivity is from r²SCAN in VASP.", "check_against_measurements": {"summary": "This method failed its check, against internal photoemission from one group on 12 channels and photoemission from seven groups on silicon. Between channels, a change in the insulator's conduction edge over the channel's valence edge was 0.68 eV off (root mean square), where 0.5 was allowed and predicting no change gives 0.70. A change of insulator was 0.69 eV off for electrons, against 0.64, and 0.87 for holes, against 0.92. Without silica, both were about twice as far off as predicting no change. Against internal photoemission, the conduction edges of insulators other than silica lay 0.5 eV too low on silicon, on average, and 0.5 eV too high on germanium. Barriers for holes were 0.7 eV too high on average, and Al₂O₃'s and HfO₂'s on silicon 0.9 to 2.3 eV too high. Nine of the alloy channels weren't compared, SiGe among them. The channel's gap, which the barrier for electrons subtracts, is unchecked, as are the density, the permittivity and the bonds.", "properties": {}}, "caveats": ["By our own rule, a cell is partly crystallised if its cations' strongest Bragg peak is over half a perfect crystal's. Glassy ones have 0.15 to 0.4 of it, and some lie between.", "The hybrid's gaps of these glasses can miss those of real films by about 2 eV either way. Silica's is 9.9 eV against a measured 8.9 (Afanas'ev and Stesmans, 2000)."], "quench_ps": 14.1, "partly_crystallised": false, "density_g_cm3": 4.99, "optical_permittivity_zz": 3.028, "gap_ev": {"r2scan": 3.587, "hse06": 4.622, "dielectric_dependent_pbe0": 6.145, "dielectric_dependent_pbe0_with_vibrations": 5.68}, "cations": {"P": {"anions_around": 4.0, "median_bond_angstrom": 1.541}, "Ta": {"anions_around": 5.333, "median_bond_angstrom": 1.943}}, "largest_force_left_ev_angstrom": 0.04, "structure_from_learned_potential": {"lattice_angstrom": [[12.07, 0.0, 0.0], [0.0, 12.07, 0.0], [0.0, 0.0, 12.07]], "sites_fractional": [["O", 0.6591, 0.8946, 0.0554], ["O", 0.6376, 0.2612, 0.6319], ["O", 0.4563, 0.3759, 0.5562], ["O", 0.4293, 0.1879, 0.2084], ["O", 0.3653, 0.1794, 0.6328], ["O", 0.1352, 0.9722, 0.7171], ["O", 0.6425, 0.294, 0.8873], ["O", 0.8485, 0.3868, 0.1234], ["Ta", 0.6038, 0.6843, 0.5102], ["O", 0.0996, 0.6867, 0.1675], ["Ta", 0.5817, 0.7673, 0.0093], ["O", 0.8812, 0.6243, 0.8552], ["O", 0.3237, 0.7717, 0.773], ["Ta", 0.0872, 0.6908, 0.6531], ["O", 0.4227, 0.9251, 0.7119], ["O", 0.7759, 0.3846, 0.5123], ["Ta", 0.6513, 0.1847, 0.7604], ["O", 0.4695, 0.6453, 0.9971], ["O", 0.4842, 0.5882, 0.2004], ["O", 0.31, 0.0571, 0.3239], ["P", 0.9369, 0.2963, 0.1037], ["Ta", 0.1621, 0.0529, 0.851], ["Ta", 0.7453, 0.5223, 0.1349], ["O", 0.8761, 0.5991, 0.0935], ["O", 0.9151, 0.9978, 0.7625], ["O", 0.4744, 0.8492, 0.9069], ["Ta", 0.1888, 0.967, 0.374], ["O", 0.8994, 0.8683, 0.1537], ["O", 0.5715, 0.7166, 0.3437], ["O", 0.226, 0.2319, 0.2454], ["P", 0.3404, 0.1814, 0.2892], ["O", 0.908, 0.5434, 0.4282], ["O", 0.2772, 0.3527, 0.6963], ["O", 0.9928, 0.3387, 0.5928], ["O", 0.742, 0.0497, 0.2223], ["O", 0.5014, 0.1618, 0.8005], ["P", 0.8293, 0.621, 0.366], ["O", 0.0872, 0.9711, 0.4897], ["O", 0.9888, 0.1353, 0.5974], ["P", 0.0353, 0.2327, 0.5328], ["O", 0.6717, 0.6555, 0.095], ["O", 0.8977, 0.6951, 0.2911], ["O", 0.16, 0.2311, 0.5245], ["O", 0.4984, 0.7913, 0.1618], ["Ta", 0.9549, 0.725, 0.1348], ["P", 0.1849, 0.4772, 0.3747], ["P", 0.3803, 0.8745, 0.8254], ["O", 0.7898, 0.7832, 0.7222], ["O", 0.4383, 0.3703, 0.8477], ["O", 0.1387, 0.6012, 0.3842], ["Ta", 0.347, 0.8206, 0.6058], ["O", 0.4226, 0.4566, 0.0466], ["Ta", 0.7421, 0.91, 0.6476], ["Ta", 0.6087, 0.3718, 0.5054], ["O", 0.9849, 0.2302, 0.415], ["O", 0.9323, 0.2512, 0.9864], ["O", 0.9865, 0.7459, 0.9799], ["O", 0.597, 0.534, 0.4791], ["O", 0.2681, 0.1721, 0.8723], ["O", 0.3697, 0.7204, 0.3101], ["O", 0.6434, 0.8456, 0.552], ["O", 0.5975, 0.3084, 0.379], ["Ta", 0.7845, 0.972, 0.1106], ["P", 0.4846, 0.7098, 0.2555], ["O", 0.3023, 0.6292, 0.1163], ["O", 0.9284, 0.2012, 0.1932], ["O", 0.184, 0.8255, 0.3084], ["O", 0.6691, 0.73, 0.8898], ["O", 0.4525, 0.7324, 0.5414], ["O", 0.3527, 0.2408, 0.4028], ["P", 0.9996, 0.64, 0.9031], ["O", 0.0746, 0.6909, 0.8076], ["O", 0.0505, 0.543, 0.9535], ["O", 0.8102, 0.1926, 0.7959], ["O", 0.752, 0.5461, 0.293], ["O", 0.6429, 0.5211, 0.8479], ["O", 0.0029, 0.8084, 0.6127], ["O", 0.8532, 0.9566, 0.5543], ["Ta", 0.3183, 0.3062, 0.549], ["O", 0.0576, 0.0204, 0.9533], ["O", 0.6726, 0.0295, 0.722], ["Ta", 0.0001, 0.9754, 0.626], ["O", 0.0272, 0.5626, 0.6056], ["Ta", 0.5635, 0.4164, 0.9286], ["O", 0.0961, 0.0739, 0.2952], ["O", 0.8156, 0.526, 0.6798], ["O", 0.2955, 0.9497, 0.8814], ["O", 0.0553, 0.3332, 0.1389], ["O", 0.632, 0.651, 0.6606], ["Ta", 0.0705, 0.232, 0.2751], ["Ta", 0.9231, 0.1221, 0.8745], ["Ta", 0.365, 0.246, 0.7789], ["Ta", 0.2233, 0.669, 0.2606], ["O", 0.0595, 0.1679, 0.8071], ["P", 0.4129, 0.5732, 0.0861], ["O", 0.2643, 0.5056, 0.2772], ["O", 0.2974, 0.9149, 0.4978], ["O", 0.7625, 0.6866, 0.4497], ["O", 0.2446, 0.446, 0.4802], ["O", 0.0971, 0.3928, 0.3448], ["Ta", 0.7378, 0.6371, 0.7773], ["O", 0.2267, 0.7163, 0.5925], ["Ta", 0.8938, 0.4613, 0.5671], ["O", 0.637, 0.434, 0.0714], ["O", 0.8317, 0.0552, 0.9889]]}, "structure_after_r2scan": {"lattice_angstrom": [[12.407, 0.488, 0.095], [0.488, 11.599, -0.155], [0.095, -0.155, 12.23]], "sites_fractional": [["O", 0.6498, 0.9103, 0.0469], ["O", 0.6406, 0.2733, 0.6413], ["O", 0.4624, 0.3682, 0.5388], ["O", 0.4209, 0.17, 0.2085], ["O", 0.3707, 0.1831, 0.6302], ["O", 0.1417, 0.9773, 0.7098], ["O", 0.6282, 0.2916, 0.901], ["O", 0.8308, 0.3665, 0.1418], ["Ta", 0.6005, 0.6892, 0.5073], ["O", 0.0981, 0.6761, 0.17], ["Ta", 0.5811, 0.7772, 0.0116], ["O", 0.8637, 0.6063, 0.8615], ["O", 0.3217, 0.766, 0.7863], ["Ta", 0.0913, 0.6622, 0.6525], ["O", 0.4086, 0.9229, 0.7236], ["O", 0.7765, 0.3867, 0.5219], ["Ta", 0.6524, 0.1936, 0.7667], ["O", 0.4867, 0.6304, 0.9975], ["O", 0.49, 0.5928, 0.2018], ["O", 0.3066, 0.0469, 0.3271], ["P", 0.9378, 0.2924, 0.1211], ["Ta", 0.16, 0.0694, 0.8388], ["Ta", 0.7425, 0.5198, 0.1329], ["O", 0.8772, 0.5736, 0.0936], ["O", 0.9256, 0.0094, 0.7625], ["O", 0.4612, 0.8493, 0.9175], ["Ta", 0.1889, 0.9659, 0.3901], ["O", 0.8917, 0.8517, 0.1234], ["O", 0.5612, 0.7302, 0.3456], ["O", 0.2189, 0.2211, 0.2361], ["P", 0.3316, 0.1698, 0.2864], ["O", 0.9012, 0.5257, 0.4063], ["O", 0.2894, 0.3773, 0.6885], ["O", 0.9884, 0.3397, 0.6279], ["O", 0.757, 0.064, 0.2022], ["O", 0.5031, 0.1719, 0.7943], ["P", 0.8224, 0.6165, 0.3562], ["O", 0.0816, 0.9309, 0.4913], ["O", 0.0032, 0.1302, 0.5805], ["P", 0.044, 0.2447, 0.5492], ["O", 0.6777, 0.6689, 0.0913], ["O", 0.8859, 0.6909, 0.2817], ["O", 0.1649, 0.2439, 0.544], ["O", 0.4946, 0.8005, 0.1609], ["Ta", 0.954, 0.7018, 0.1275], ["P", 0.2028, 0.4952, 0.3758], ["P", 0.3704, 0.8735, 0.8361], ["O", 0.7827, 0.7835, 0.7242], ["O", 0.4355, 0.3891, 0.8452], ["O", 0.1521, 0.625, 0.3826], ["Ta", 0.3356, 0.8169, 0.6199], ["O", 0.4289, 0.4494, 0.056], ["Ta", 0.7416, 0.9079, 0.6414], ["Ta", 0.6172, 0.368, 0.5039], ["O", 0.9941, 0.2838, 0.4372], ["O", 0.9425, 0.246, 0.0045], ["O", 0.9987, 0.6891, 0.9757], ["O", 0.5945, 0.5336, 0.469], ["O", 0.2647, 0.1883, 0.8539], ["O", 0.3655, 0.7371, 0.3053], ["O", 0.6401, 0.8518, 0.5507], ["O", 0.6254, 0.2856, 0.3858], ["Ta", 0.7815, 0.9736, 0.0902], ["P", 0.4802, 0.7224, 0.2565], ["O", 0.3133, 0.6402, 0.1128], ["O", 0.9541, 0.1932, 0.2066], ["O", 0.1791, 0.8417, 0.2916], ["O", 0.6574, 0.7337, 0.8838], ["O", 0.4507, 0.7335, 0.552], ["O", 0.3364, 0.2428, 0.395], ["P", 0.9847, 0.5841, 0.8936], ["O", 0.0597, 0.6175, 0.7949], ["O", 0.0169, 0.4685, 0.9308], ["O", 0.8051, 0.2096, 0.8045], ["O", 0.7403, 0.5502, 0.2874], ["O", 0.6426, 0.5158, 0.8338], ["O", 0.0087, 0.7979, 0.6479], ["O", 0.8599, 0.9487, 0.5609], ["Ta", 0.3268, 0.3121, 0.5443], ["O", 0.0613, 0.0324, 0.9403], ["O", 0.6813, 0.0324, 0.7286], ["Ta", 0.0019, 0.9674, 0.6269], ["O", 0.0335, 0.5571, 0.5646], ["Ta", 0.5541, 0.4323, 0.9268], ["O", 0.099, 0.0979, 0.3464], ["O", 0.8347, 0.5471, 0.664], ["O", 0.2842, 0.9574, 0.8902], ["O", 0.0348, 0.3579, 0.1605], ["O", 0.6374, 0.6484, 0.6517], ["Ta", 0.0757, 0.2534, 0.2913], ["Ta", 0.9245, 0.1348, 0.8738], ["Ta", 0.3669, 0.26, 0.7744], ["Ta", 0.2254, 0.6815, 0.2517], ["O", 0.0503, 0.1875, 0.8009], ["P", 0.4241, 0.5744, 0.0901], ["O", 0.2811, 0.5137, 0.2787], ["O", 0.2893, 0.9161, 0.5103], ["O", 0.7574, 0.6852, 0.4457], ["O", 0.2555, 0.4645, 0.4826], ["O", 0.1222, 0.4095, 0.3449], ["Ta", 0.732, 0.632, 0.7738], ["O", 0.2285, 0.7065, 0.6093], ["Ta", 0.8989, 0.4577, 0.5539], ["O", 0.6384, 0.4456, 0.0615], ["O", 0.8335, 0.0545, 0.9746]]}, "run_times": ["r²SCAN and HSE06 on the channel's crystal in our DFT code (8 atoms): 296 s on 16 vCPUs (Intel Xeon).", "melt, quench and vibrations of the glass with PET-MAD, 6 runs (105 atoms): 1,186 to 1,490 s each on 4 vCPUs (Intel Xeon).", "r²SCAN relaxation of the glass in our DFT code, 6 runs (105 atoms): 248 to 983 s each on 16 vCPUs (AMD EPYC, Intel Xeon).", "levels of the glass in our DFT code, once with HSE06 and twice with dielectric-dependent PBE0, 6 runs (105 atoms): 275 to 430 s each on 16 vCPUs (AMD EPYC, Intel Xeon).", "melt and quench of the insulator on the channel with PET-MAD, 10 runs (261 atoms): 1,205 to 3,281 s each on 16 vCPUs (AMD EPYC).", "r²SCAN relaxation of the stack in our DFT code, 10 runs (261 atoms): 444 to 1,252 s each on 16 vCPUs (AMD EPYC, Intel Xeon)."]}